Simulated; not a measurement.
{"formula": "Sc5Te4", "space_group": "I4/m", "property": "relaxed structure and formation energy", "method": {"name": "r²SCAN+rVV10", "program": "dft", "known_error": "On compounds with a large volume per atom in our tests, it missed measured formation enthalpies by 0.06 eV per atom and volumes by 1.7% on average. Its competing phases and elements may have used one too. Put on one zero, their energies agreed within 0.13 meV per atom in nine of ten, but about one magnetic run in fifty ended in another state."}, "notes": ["A learned potential took the relaxation's first steps, and DFT finished it. No distortion of lower symmetry was looked for, except any that an order of spins or orbitals brings, so the crystal may be unstable against one.", "The values with spin–orbit coupling rest on a further run, with no atom moved and the spins started along c. All the others leave it out.", "The hull is built from a list of measured and predicted phases of these elements, in the same method. Most of those were relaxed by a learned potential and then loosely by DFT, which in a few left the potential's cell as it was.", "In our tests the cohesive energies of 22 transition metals missed by 0.4 eV per atom on average, and a compound carries its elements' errors in proportion.", "The states at the Fermi level are averaged over about 0.1 eV.", "A label such as Sc1 counts that element's sites, in the structure's order.", "Our list of phases has no other structure of this formula, so none was compared.", "r²SCAN+rVV10 can give a metal moments that are too large, or that the real one lacks, and can choose the wrong order."], "caution": "Some of these results are doubtful; see the notes after them.", "structure": {"cell": {"a": 10.86, "c": 4.074}, "sites": [["Sc", "2a", 0, 0, 0], ["Sc", "8h", 0.307, 0.3757, 0], ["Te", "8h", 0.0601, 0.2707, 0]], "relaxed_in": "r²SCAN+rVV10", "before_relaxation": {"source": "a calculated one from the Alexandria database", "space_group": "I4/m", "cell": {"a": 11.043, "c": 4.027}, "sites": [["Sc", "2a", 0, 0, 0], ["Sc", "8h", 0.3021, 0.3794, 0], ["Te", "8h", 0.0656, 0.264, 0]]}}, "values": {"formation_energy_eV_per_atom": -1.157, "energy_above_hull_meV_per_atom": 68, "cohesive_energy_eV_per_atom": 4.61, "band_gap_eV": 0.0, "states_at_fermi_level_per_eV_per_atom": 0.69, "unenhanced_sommerfeld_coefficient_mJ_per_K2_per_mol_of_atoms": 1.62, "density_g_per_cm3": 5.08, "volume_Å3_per_atom": 26.69, "magnetic_order": "ferromagnetic", "kind_of_order_is_decided_in_this_method": false, "net_moment_μB_per_formula_unit": 4.25, "formation_energy_with_spin_orbit_eV_per_atom": -1.149, "band_gap_with_spin_orbit_eV": 0.0, "states_at_fermi_level_with_spin_orbit_per_eV_per_atom": 0.69, "dimensions_of_bonding": 3, "is_polar": false, "nearest_neighbours_Å": {"Sc–Te": 2.91}, "neighbours": {"Sc1": "4 Te at 3.01 Å and 8 Sc at 3.22 Å", "Sc2": "5 Te (1 at 2.91, 2 at 2.96 and 2 at 2.98 Å) and 6 Sc (2 at 3.22, 2 at 3.53 and 2 at 3.62 Å)", "Te": "6 Sc at 2.91 to 3.01 Å"}, "lowest_mixture_of_other_formulas": [{"formula": "Sc3Te2", "space_group": "Pnma", "share_of_atoms": 0.556, "formation_energy_eV_per_atom": -1.116, "structure_is_from": "Alexandria"}, {"formula": "ScTe", "space_group": "P6_3/mmc", "share_of_atoms": 0.444, "formation_energy_eV_per_atom": -1.363, "structure_is_from": "the Materials Project"}], "energy_above_that_mixture_meV_per_atom": 68}, "notes_on_the_results": {"notes": ["In a separate calculation of its elastic constants at 0 K, a strain lowered the structure's energy, so it came out mechanically unstable. These values are for it undistorted.", "The formation energy is relative to hcp Sc (ferromagnetic in r²SCAN+rVV10, unlike the real metal; the moments lower it by about 40 meV per atom) and trigonal Te.", "The magnetic order is undecided, since the lowest states are too close to rank with confidence."]}, "run_times": {"relaxation_and_ground_state": ["The learned potential PET-MAD, first guess at the structure, which DFT may not use (9 atoms): 12 s on 4 vCPUs (AMD EPYC).", "r²SCAN+rVV10 single point, 2 runs (9 atoms): 7 s (160 k-points, light settings) and 9 s (48 k-points, spin-polarised) on 4 vCPUs (AMD EPYC).", "r²SCAN+rVV10 single point, 13 runs (spin-polarised): from 6 s (9 atoms, 160 k-points, light settings) to 3.2 min (36 atoms, 192 k-points) on 16 vCPUs (AMD EPYC), summing to 8.4 min.", "r²SCAN+rVV10 relaxation, 3 runs (spin-polarised): from 20 s (9 atoms, 160 k-points, 8 steps) to 3.8 min (36 atoms, 48 k-points, 6 steps) on 16 vCPUs (AMD EPYC), summing to 4.9 min.", "r²SCAN+rVV10 single point, 2 runs (9 atoms, 160 k-points, spin-polarised, light settings): 27 to 42 s each on 16 vCPUs (AMD EPYC).", "r²SCAN+rVV10 single point with band energies, 3 runs (9 atoms, 768 k-points, spin-polarised): from 18 s (bands at 30 k-points) to 36 s (bands at 166 k-points) on 16 vCPUs (AMD EPYC), summing to 83 s.", "r²SCAN+rVV10 single point with density of states (9 atoms, 81 k-points, 648-point k-mesh for the density of states, spin-polarised): 12 s on 16 vCPUs (AMD EPYC).", "r²SCAN+rVV10+SOC single point with density of states (9 atoms, 81 k-points, 648-point k-mesh for the density of states): 2.0 min on 16 vCPUs (AMD EPYC).", "Together these used 4.8 vCPU-hours."]}}